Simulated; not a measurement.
{"formula": "TiNiAuAl", "space_group": "F-43m", "property": "Bader charges", "method": {"name": "r²SCAN, with Bader's analysis of the density", "program": "our DFT code", "known_error": "In our tests on over 100 crystals, our DFT code's and VASP's mean charges of an element differed by 0.01 e in the median, and by about 0.3 e at most, in perchlorates, where our DFT code's match a calculation with all the electrons."}, "notes": ["A Bader charge is not an oxidation state: in a salt it's usually smaller, and in an alloy it also counts how the atoms share the space.", "Our own script averages the atoms' charges, and gives any maximum of the density on a bond between two like atoms of a non-metal or metalloid to those atoms.", "Electrons between the atoms, as in an electride, count as an atom's unless the density has a maximum there.", "The values leave out spin–orbit coupling."], "values": {"mean_charges_e": {"Ti": 1.47, "Ni": -0.94, "Au": -2.12, "Al": 1.58}, "mean_basin_volumes_Å3": {"Ti": 9.8, "Ni": 16.1, "Au": 24.6, "Al": 7.8}}, "structure": {"cell": {"a": 6.154}, "sites": [["Ti", "4a", 0, 0, 0], ["Ni", "4c", 0.25, 0.25, 0.25], ["Au", "4d", 0.75, 0.75, 0.75], ["Al", "4b", 0.5, 0.5, 0.5]], "relaxed_in": "r²SCAN", "starting_structure": "a calculated one from the Alexandria database"}, "ground_state": {"method": "r²SCAN", "program": "our DFT code", "energy_above_hull_meV_per_atom": 105, "magnetic_order": "none"}, "run_times": {"this_property": ["Our DFT code, r²SCAN single point with Bader charges (4 atoms, 15×15×15 k-mesh): 23 s on 4 vCPUs (Intel Xeon)."]}}